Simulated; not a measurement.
{"formula": "CeMn3Cr4O12", "space_group": "Im-3", "property": "Bader charges", "method": {"name": "r²SCAN+U (U = 1 eV on Ce, 1.7 eV on Mn and 1 eV on Cr), with Bader's analysis of the density", "program": "our DFT code", "known_error": "In our tests on over 100 crystals, our DFT code's and VASP's mean charges of an element differed by 0.01 e in the median, and by about 0.3 e at most, in perchlorates, where our DFT code's match a calculation with all the electrons."}, "notes": ["A Bader charge is not an oxidation state: in a salt it's usually smaller, and in an alloy it also counts how the atoms share the space.", "Our own script averages the atoms' charges, and gives any maximum of the density on a bond between two like atoms of a non-metal or metalloid to those atoms.", "The remaining notes are on the crystal's structure and ground state.", "In our tests on oxides, the gap in r²SCAN with a U missed measured ones by 0.5 eV on average, and was about as often too wide as too narrow.", "r²SCAN+U can choose the wrong magnetic order, or give one to a crystal that really has none."], "values": {"mean_charges_e": {"Ce": 2.15, "Mn": 1.8, "Cr": 1.88, "O": -1.26}, "mean_basin_volumes_Å3": {"Ce": 15.5, "Mn": 8.9, "Cr": 7.4, "O": 11.0}}, "structure": {"cell": {"a": 7.411}, "sites": [["Ce", "2a", 0, 0, 0], ["Mn", "6b", 0, 0.5, 0.5], ["Cr", "8c", 0.25, 0.25, 0.25], ["O", "24g", 0, 0.1762, 0.3083]], "relaxed_in": "r²SCAN+U (U = 1 eV on Ce, 1.7 eV on Mn and 1 eV on Cr)", "starting_structure": "a calculated one from the Open Quantum Materials Database"}, "ground_state": {"method": "r²SCAN+U", "program": "our DFT code", "energy_above_hull_meV_per_atom": 13, "magnetic_order": "ferrimagnetic"}, "run_times": {"this_property": ["Our DFT code, r²SCAN+U single point with Bader charges (20 atoms, 8×8×8 k-mesh, spin-polarised): 41 s on 16 vCPUs (AMD EPYC)."]}}